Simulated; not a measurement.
{"formula": "Mg14CdZnO16", "space_group": "Pmmm", "property": "electronic permittivity and Born charges", "method": {"name": "HSE06 perturbation theory, with the ions held, on the structure from r²SCAN", "program": "dft", "known_error": "In our tests of HSE06 on 19 crystals without moments, the electronic permittivity was typically 2% from the measured one, and at worst 35% too low."}, "notes": ["Those differ slightly, which adds to the error of any difference between the runs, and can by itself fail a check.", "The indices and the reflectance, at normal incidence, hold well below the gap and above the vibrations, and the polarisability is by Clausius and Mossotti's relation. A single permittivity is a mean over directions, and the single index and the reflectance follow from the mean electronic permittivity. The principal indices are listed lowest first, and the birefringence is their spread.", "Tensors have x along a and y in the plane of a and b, and a Born tensor is that of the atom at its site's listed position, with a row for each direction of the field. An element's sites are numbered in the structure's order.", "The structure's stability wasn't tested in HSE06.", "The remaining notes are on the crystal's structure and ground state.", "The gap in r²SCAN is typically 20 to 30% too narrow, by our tests."], "caution": "Some of these results are doubtful; see the notes after them.", "values": {"electronic_permittivity": 3.18, "refractive_index": 1.78, "principal_refractive_indices": [1.775, 1.785, 1.789], "birefringence": 0.014, "reflectance_below_the_gap": 0.079, "electronic_polarisability_Å3_per_formula_unit": 31.0, "electronic_permittivity_tensor": [[3.2, 0, 0], [0, 3.19, 0], [0, 0, 3.15]], "born_charges_e": [{"site": "Mg1", "mean": 2.03, "tensor": [[1.98, 0, 0], [0, 1.98, 0], [0, 0, 2.12]]}, {"site": "Mg2", "mean": 2.02, "tensor": [[1.99, 0, 0], [0, 1.98, 0], [0, 0, 2.1]]}, {"site": "Mg3", "mean": 2.04, "tensor": [[2.02, 0, 0], [0, 2.02, 0], [0, 0, 2.08]]}, {"site": "Mg4", "mean": 2.01, "tensor": [[2.04, 0, 0], [0, 2.04, 0], [0, 0, 1.93]]}, {"site": "Mg5", "mean": 2.02, "tensor": [[2.03, 0, 0], [0, 1.98, 0], [0, 0, 2.04]]}, {"site": "Mg6", "mean": 2.03, "tensor": [[2.03, 0, 0], [0, 2.02, 0], [0, 0, 2.03]]}, {"site": "Mg7", "mean": 2.02, "tensor": [[2.0, 0, 0], [0, 2.03, 0], [0, -0.01, 2.03]]}, {"site": "Cd", "mean": 2.23, "tensor": [[2.3, 0, 0], [0, 2.27, 0], [0, 0, 2.13]]}, {"site": "Zn", "mean": 2.28, "tensor": [[2.34, 0, 0], [0, 2.36, 0], [0, 0, 2.15]]}, {"site": "O1", "mean": -2.04, "tensor": [[-2.02, 0, 0], [0, -1.99, 0], [0, 0, -2.11]]}, {"site": "O2", "mean": -2.08, "tensor": [[-2.42, 0, 0], [0, -1.95, 0], [0, 0, -1.86]]}, {"site": "O3", "mean": -2.04, "tensor": [[-2.02, 0, 0], [0, -2.01, 0], [0, 0, -2.1]]}, {"site": "O4", "mean": -2.11, "tensor": [[-2.47, 0, 0], [0, -2.0, 0], [0, 0, -1.87]]}, {"site": "O5", "mean": -2.04, "tensor": [[-2.0, 0, 0], [0, -2.02, 0], [0, 0, -2.1]]}, {"site": "O6", "mean": -2.1, "tensor": [[-1.98, 0, 0], [0, -2.45, 0], [0, 0, -1.86]]}, {"site": "O7", "mean": -2.06, "tensor": [[-1.99, 0, 0], [0, -1.97, 0], [0, 0, -2.23]]}, {"site": "O8", "mean": -2.07, "tensor": [[-1.99, 0, 0], [0, -2.01, 0], [0, 0, -2.22]]}, {"site": "O9", "mean": -2.01, "tensor": [[-2.01, 0, 0], [0, -2.0, 0], [0, 0.01, -2.01]]}]}, "structure": {"cell": {"a": 4.261, "b": 8.492, "c": 8.517}, "sites": [["Mg", "1a", 0, 0, 0], ["Mg", "1e", 0, 0.5, 0], ["Mg", "2o", 0.5, 0.2507, 0], ["Mg", "2p", 0.5, 0.2558, 0.5], ["Mg", "2s", 0.5, 0, 0.2448], ["Mg", "2t", 0.5, 0.5, 0.2494], ["Mg", "4u", 0, 0.2529, 0.2471], ["Cd", "1c", 0, 0, 0.5], ["Zn", "1g", 0, 0.5, 0.5], ["O", "1b", 0.5, 0, 0], ["O", "1d", 0.5, 0, 0.5], ["O", "1f", 0.5, 0.5, 0], ["O", "1h", 0.5, 0.5, 0.5], ["O", "2m", 0, 0.2517, 0], ["O", "2n", 0, 0.264, 0.5], ["O", "2q", 0, 0, 0.2352], ["O", "2r", 0, 0.5, 0.2429], ["O", "4v", 0.5, 0.2497, 0.251]], "relaxed_in": "r²SCAN", "starting_structure": "a calculated one from the Alexandria database"}, "ground_state": {"method": "r²SCAN", "program": "dft", "energy_above_hull_meV_per_atom": 37, "magnetic_order": "none"}, "notes_on_the_results": {"notes": ["The field's k-mesh was a little too coarse. So HSE06's response is corrected by two thirds of the change that r²SCAN shows from that mesh to a converged one, since HSE06's electronic permittivity changed by about that share in our tests. Uncorrected, the mean electronic permittivity is 3.16."]}, "run_times": {"this_property": ["HSE06 single point (32 atoms, 8 k-points): 15 s on 16 vCPUs (AMD EPYC).", "HSE06 DFPT permittivity and Born charges with their ground state (32 atoms, 8 k-points): 10 min on 16 vCPUs (AMD EPYC).", "r²SCAN DFPT permittivity and Born charges with their ground state (32 atoms, 8 k-points): 48 s on 16 vCPUs (AMD EPYC).", "r²SCAN DFPT permittivity and Born charges with their ground state (32 atoms, 32 k-points, further k-points of its own for the field's response): 27 s on 16 vCPUs (AMD EPYC).", "Together these used 3.1 vCPU-hours."]}}